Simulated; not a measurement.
{"formula": "CaNi9Si3", "space_group": "C2/m", "property": "optical response and colour of a metal", "method": {"name": "r²SCAN", "program": "dft", "known_error": "In our tests on 21 metals, its reflectance near 633 nm missed the measured one by 4 percentage points in the median, but by 19 to 28 in copper, TiN and AuAl₂, and in an earlier test by 38 in VN."}, "notes": ["The spectrum is that of independent particles, without local fields or spin–orbit coupling. The free electrons' damping isn't calculated, but taken as 0.1 eV. The transitions between bands are smeared by 0.1 eV, and their lifetimes, which would smooth peaks and dips, are left out.", "A reflectance is a flat surface's at normal incidence, and the colour is that of its mirror reflection in daylight. They and ε are means over polarisations. The film is free-standing and has that mean ε, and the sunlight is AM1.5G. The sphere is far smaller than the wavelength, and a value for a range is a mean over photon energy.", "The lowest plasmon is taken as the first energy at which ε₁ rises through zero with an ε₂ under 2, or under 5 if that zero is sharp. The strongest peak of energy loss can lie far higher. Over 8 eV ε₁ often grazes zero, so the plasmon can be many eV wide, and another zero could have counted. Its energy hasn't been tested against measurement."], "values": {"unscreened_plasma_energy_of_free_electrons_eV": 3.12, "least_unscreened_plasma_energy_over_polarisations_eV": 2.76, "polarisation_of_plasmon_and_onset": "in the direction in which the crystal conducts best", "lowest_plasmon_eV": 17.51, "interband_onset_eV": null, "reflectance_percent": {"450 nm": 55, "550 nm": 60, "633 nm": 62, "650 nm": 62}, "permittivity_at_633_nm": {"ε1": -7.6, "ε2": 20}, "interband_ε2": {"0.5 eV": 103, "0.75 eV": 64, "1 eV": 44, "1.25 eV": 34, "1.5 eV": 29, "2 eV": 19, "3 eV": 9.5, "5 eV": 6.1}, "plasmonic_quality_−ε1/ε2_at_633_nm": 0.39, "colour_CIELAB": {"L*": 82, "a*": 0, "b*": 5, "C*": 5}, "sunlight_absorbed_by_an_opaque_piece_percent": 36, "daylight_through_a_10_nm_film_percent": 25, "width_of_hyperbolic_range_eV": 0.0, "absorption_of_a_small_sphere_in_water_um2_per_um3": {"400 to 700 nm": 20, "700 to 1350 nm": 4.4}, "mean_interband_ε2_from_800_to_2500_nm": 50}, "structure": {"cell": {"a": 4.736, "b": 11.492, "c": 6.037, "beta": 111.32}, "sites": [["Ca", "2a", 0, 0, 0], ["Ni", "2c", 0, 0, 0.5], ["Ni", "8j", 0.104, 0.385, 0.2259], ["Ni", "8j", 0.1588, 0.1779, 0.3438], ["Si", "2d", 0, 0.5, 0.5], ["Si", "4e", 0.25, 0.25, 0]], "relaxed_in": "r²SCAN", "starting_structure": "a calculated one from the Alexandria database"}, "ground_state": {"method": "r²SCAN", "program": "dft", "energy_above_hull_meV_per_atom": 73, "magnetic_order": "none"}, "notes_on_the_results": {"notes": ["The free electrons' plasma energy is 3.12 eV (3.4 at 45° from a, 3.2 at 23° from c and 2.8 along b). The plasmon is given for light polarised in the direction in which the crystal conducts best. That polarisation's ε₁ first rises through zero at 4.47 eV, but with an ε₂ of 5.4 that is too damped to count as a plasmon. The lowest zero that is sharp, or has little loss, is the plasmon at 17.51 eV.", "For light polarised in the direction in which the crystal conducts best, the ε₂ of the transitions between bands is already over 1 at 0.3 eV, the lowest energy that is looked at, so no onset is given. A clear window, in which it stays under 1 just above the plasmon, is looked for only where the plasmon lies under 5 eV.", "At 633 nm, depending on the polarisation, the reflectance runs from 61 to 63%, a contrast of 2 points.", "The absorption of a small sphere of it in water has no strong, clear peak between 0.5 and 5 eV, but rises to 61 μm² per μm³ by 5 eV. The sphere's plasmon needs ε₁ near −3.5 and a small ε₂.", "From 4.04 eV to 8 eV, the highest that is looked at, ε₁ is negative for one polarisation and positive for another. But to count as hyperbolic it has to be larger in size than ε₂ in both, and no such range is 0.05 eV wide. Within that stretch it comes nearest at 7.80 eV, where ε is −1.4 + 5.1i along a and 1.0 + 4.8i along b."]}, "run_times": {"this_property": ["r²SCAN single point with independent-particle optics (13 atoms, 384 k-points, 96-point k-mesh for the optics, 194 bands, k·p interpolation between the k-points): 56 s on 16 vCPUs (AMD EPYC)."]}}